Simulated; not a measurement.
{"property": "capture of carriers at a defect's level", "host": "monoclinic HfO₂", "formula": "HfO2", "space_group": "P2_1/c", "defect": "Sn on a site of Hf next to Ta on a site of Hf", "symbol": "Sn_Hf–Ta_Hf", "level": "(-2/-3)", "series": ["Capture at the levels of Sn_Hf–Ta_Hf in monoclinic HfO₂", "Capture at the (-2/-3) level of Sn_Hf in monoclinic HfO₂, alone and with a neighbouring defect", "Capture at the (-2/-3) level of Ta_Hf in monoclinic HfO₂, alone and with a neighbouring defect"], "method": "Every value is calculated by DFT, and not measured, in our plane-wave PAW DFT code. Each is under its method's name: the screened hybrid HSE06; DD-r²SCAN, which is r²SCAN with a share of 1/ε∞ = 0.22 of unscreened exact exchange; the middle-range hybrid HISS; or plain r²SCAN, whose gap is too narrow. The cell has 144 sites, on r²SCAN's lattice, with one mean-value k-point and smooth cutoffs centred on 510 eV (HSE06 and HISS) and 540 eV (DD-r²SCAN and r²SCAN). Each charge's start came from a search of many sites, shapes and spins in r²SCAN and HSE06, on an earlier build. HSE06 relaxed those starts. To find two states that a downhill path joins, one charge's structure is then given the other charge and relaxed. Each method relaxed both states at those spins, and followed each along the line through the minima, with closed shells kept unpolarised. Lower electronic states were searched for at both minima's structures, and not at the other points. The points take a looser SCF tolerance than the default, which moved a test's energy by under 0.2 meV. Where the carrier leaves its orbital on the defect, the difference of the two curves is extended as a straight line. Levels have Kumagai and Oba's correction (Phys. Rev. B 89, 195205), and count from that method's own band edges. The ions beyond the cell are added, as a second vibration that a point charge displaces, to the relaxation energies, Huang–Rhys factors, light, barriers and cross-sections. Cross-sections follow Alkauskas, Yan and Van de Walle (Phys. Rev. B 90, 075202), on each method's anharmonic curves. All take HSE06's electron–phonon coupling with the bands within 26 meV of the edge, uncorrected for the cell's charge, and a point charge's Sommerfeld factor at HSE06's harmonic mean mass. That analysis is by our own code. There is no spin–orbit coupling, dispersion term, vibrational entropy or narrowing of the gap by vibrations.", "lab_check": {"result": "This kind missed most of the marks that were set before it was compared with measurements. Only its levels passed. The figures are HSE06's, mostly for Si, Ge and GaN, and no gate oxide or silicon nitride was checked.", "levels": "Passed in HSE06 and DD-r²SCAN, and missed in the other two. 55 of 57 were found, and missed by 0.13 eV on average (10% of the gap), and by up to 0.67. DD-r²SCAN's missed by 0.13, HISS's by 0.18 and r²SCAN's by 0.28. Differences within a host missed by 0.14 eV, which is 90% of their mean size, though those over 0.2 eV had the right sign in 93% of pairs. The only three in oxides (Ga₂O₃ and ZnO) were all about 0.4 eV too shallow (34 to 71% of their depth). HSE06's gaps of GaN and AlN are 8% too narrow, and the other hybrids' 5 to 16% too wide. Oxides' gaps may be further off.", "relaxation_energies": "Missed. 20 were too large by 0.17 eV on average (53% of the measured mean), as an offset and not a factor, and the other hybrids' were larger still. In GaN about 0.07 eV of that comes from how the measured ones are defined. Changes within a host were good to 28%, and those over 0.1 eV had the right sign in 96% of pairs. Ten phonon energies were 37% too low, largely as they leave out the ions beyond the cell.", "light": "Missed. All 16 energies were too low, by 0.45 eV on average (17%; DD-r²SCAN's missed by 12% and HISS's by 11%) and by up to 1.3 in ZnO, though changes over 0.2 eV within a host all had the right sign. Ten widths in GaN were within 11% on average, but their order was unreliable.", "cross_sections": "Missed badly. 30 of 44 got a value. The 16 that release under three times their relaxation energy were off by a median factor of 10, and by up to 10⁵. The other 14 were off by a median factor of about 6,000, and by up to 10¹⁰ or more, nearly all too low, as were all 7 at attractive centres.", "barriers": "Missed. The cross-sections' own had a value for only 11, which missed by 0.02 eV on average, or as much as their size. Of the 16 classical barriers on the curves, 8 were under 0.1 eV, and the rest were 0.12 to 2.3 eV. So a high barrier or a small cross-section here doesn't show that the real capture is slow."}, "known_error": "A random sample, of 69 levels of 25 defects, was repeated in HSE06 in a cell about twice as large, at one k-point. In gaps over 2 eV the levels moved by 0.3% of the gap on average, the relaxation energies by 1.5% of their mean and the barriers by 5% of theirs. In narrower gaps those were 1.3%, 7% and 27%, the last mostly in a few cases. Cross-sections typically moved under twofold, but at worst by over 10⁵ (in Ge). By the later, fuller set of those repeats, about one in nine distances between the minima, and one in seven Huang–Rhys factors, moved by 10% or more. Searching 26 crossings in all coordinates changed their barriers by about 20% of their mean, and lowered 5 by over 0.1 eV. In a small cell, VASP's HSE06 repeated 172 sums of the two relaxation energies to 0.3% of their mean in the wider gaps, and to 0.5% in the narrower. In one more it ended in another electronic state, and was 55% higher. A barrier that rests on an extended curve is rough. Searching 61 defects again, with three times the random moves, found a lower state at 7 of their 183 stable charges (4%).", "definitions": "Q is the mass-weighted distance along the straight line from the higher charge's minimum (x = 0) to the lower's (x = 1). A charge's relaxation energy is its energy at the other's structure above its own minimum. Its phonon energy is from the cell's curvature along Q about that minimum, and its Huang–Rhys factor counts the phonons in its relaxation. A barrier on the curves is the least classical energy at which the two states meet, with the carrier at its band's edge. Tunnelling or a crossing off the line can make a real activation energy far lower, and a repulsive centre's field adds to it. Marcus's is (released − λ)²/4λ, for the mean relaxation energy λ, where the two are within twofold. A capture is inverted if it releases more than the final charge's relaxation energy. Light's energies are vertical ones, between the level and that band's edge. They're given where they lie in the gap and both charges keep the carrier on the defect, and don't show that it glows. A width is at half height, for a Gaussian. It takes one vibration along the line for all those in the cell, and so is narrower than they would give wherever soft and stiff ones both take part. A cross-section is for direct capture by many phonons alone, into one final structure, and is the coefficient over √(3kT/m), with the density-of-states mass. It leaves out capture through excited or hydrogen-like states, other vibrations, Auger capture and light, so a real one can be far larger. The carrier is taken to be in its band, though many oxides trap holes by themselves. A host's atom between the sites, with an empty site beside it, has sometimes just swung aside by about 1 Å, with its bonds whole. A small v is a vacancy.", "notes_with_values_in_HSE06_unless_they_name_another_method": ["In this host HSE06 traps a hole with no defect, about 0.11 eV from its band's edge. So a defect binds one only by as much as its level is deeper than that.", "Some of these results are doubtful; see the notes after them."], "band_gap_eV": {"HSE06": 5.72, "DD-r²SCAN": 6.58, "HISS": 6.58, "r²SCAN": 4.59}, "level_above_valence_band_eV": {"HSE06": 5.58, "DD-r²SCAN": 5.99, "HISS": 6.25, "r²SCAN": 4.72}, "distance_between_the_minima_u½Å": {"HSE06": 1.73, "DD-r²SCAN": 1.67, "HISS": 1.61, "r²SCAN": 1.68}, "longest_move_of_an_atom_Å": {"HSE06": 0.09, "DD-r²SCAN": 0.1, "HISS": 0.09, "r²SCAN": 0.09}, "part_of_each_relaxation_energy_from_ions_beyond_the_cell_eV": 0.28, "states": [{"charge": -2, "net_spin_μB": 1, "structure_in_HSE06": "One Sn lies on a 7-fold site of Hf, with 7 O at 2.14 to 2.60 Å. One Ta lies on a 7-fold site of Hf, with 7 O at 1.97 to 2.25 Å. Those two atoms are 3.23 Å apart.", "relaxation_energy_eV": {"HSE06": 0.82, "DD-r²SCAN": 0.89, "HISS": 0.93, "r²SCAN": 0.72}, "phonon_energy_meV": {"HSE06": 39, "DD-r²SCAN": 43, "HISS": 46, "r²SCAN": 36}, "Huang_Rhys_factor": {"HSE06": 17.0, "DD-r²SCAN": 17.0, "HISS": 17.0, "r²SCAN": 16.0}}, {"charge": -3, "net_spin_μB": 2, "structure_in_HSE06": "One Sn lies on a 7-fold site of Hf, with 7 O at 2.12 to 2.66 Å. One Ta lies on a 7-fold site of Hf, with 7 O at 2.04 to 2.26 Å. Those two atoms are 3.25 Å apart.", "relaxation_is_a_rough_one_from_an_extended_curve_in": "r²SCAN", "relaxation_energy_eV": {"HSE06": 0.73, "DD-r²SCAN": 0.82, "HISS": 0.86, "r²SCAN": 0.64}, "phonon_energy_meV": {"HSE06": 37, "DD-r²SCAN": 41, "HISS": 44, "r²SCAN": 33}, "Huang_Rhys_factor": {"HSE06": 16.0, "DD-r²SCAN": 16.0, "HISS": 17.0, "r²SCAN": 14.0}}], "electron_capture": {"reaction": "Sn_Hf–Ta_Hf(-2) + e⁻ → Sn_Hf–Ta_Hf(-3)", "centre": "repulsive", "energy_released_eV": {"HSE06": 0.14, "DD-r²SCAN": 0.59, "HISS": 0.33, "r²SCAN": -0.14}, "barrier_on_the_curves_eV": {"DD-r²SCAN": 0.02, "HISS": 0.09}, "Marcus's_barrier_eV": {"HSE06": 0.13, "DD-r²SCAN": 0.02, "HISS": 0.09, "r²SCAN": 0.25}, "absorbed_light_that_frees_the_carrier_eV": {"HSE06": 0.96, "DD-r²SCAN": 1.48, "HISS": 1.25, "r²SCAN": 0.58}, "doubts_on_the_cross_section": "With the coupling at Sn_Hf–Ta_Hf(-2) instead, HSE06 gives 1e-19 cm².", "direct_multiphonon_cross_section_at_300_K_cm²": {"HSE06": 1.2e-21, "DD-r²SCAN": 8.9e-20, "HISS": 5.6e-21, "r²SCAN": 6.2e-24}, "its_range_among_the_hybrids_in_decades": 1.9, "in_HSE06": {"coupling_eV_per_u½Å": 0.011, "coupling_taken_at": "Sn_Hf–Ta_Hf(-3)", "Sommerfeld_factor_at_300_K": 0.00016, "coefficient_at_300_K_cm³_per_s": 1.1e-14, "cross_section_cm²": {"150 K": 1.5e-23, "450 K": 1.1e-20}, "its_activation_energy_near_300_K_eV": 0.15}}, "hole_capture": {"reaction": "Sn_Hf–Ta_Hf(-3) + h⁺ → Sn_Hf–Ta_Hf(-2)", "centre": "attractive", "energy_released_eV": {"HSE06": 5.58, "DD-r²SCAN": 5.99, "HISS": 6.25, "r²SCAN": 4.72}, "barrier_rests_on_an_extended_curve_in": "HSE06, DD-r²SCAN, HISS and r²SCAN", "barrier_on_the_curves_eV": {"HSE06": "over 2.5", "DD-r²SCAN": "over 2.5", "HISS": "over 2.5", "r²SCAN": "over 2.5"}, "Marcus's_barrier_eV": {"HSE06": "over 2.5", "DD-r²SCAN": "over 2.5", "HISS": "over 2.5", "r²SCAN": "over 2.5"}, "emitted_light_eV": {"HSE06": 4.76, "DD-r²SCAN": 5.1, "HISS": 5.32, "r²SCAN": 4.0}, "its_width_at_0_K_eV": {"HSE06": 0.5, "DD-r²SCAN": 0.52, "HISS": 0.54, "r²SCAN": 0.48}, "doubts_on_the_cross_section": "In HSE06 the capture releases over three times its relaxation energy, where one vibration gives far too little, and other routes usually take over. An attractive centre often captures much faster through its hydrogen-like states.", "direct_multiphonon_cross_section_at_300_K_cm²": {"HSE06": "under 1e-24", "DD-r²SCAN": "under 1e-24", "HISS": "under 1e-24", "r²SCAN": "under 1e-24"}, "in_HSE06": {"coupling_eV_per_u½Å": 0.011, "coupling_taken_at": "Sn_Hf–Ta_Hf(-2)", "Sommerfeld_factor_at_300_K": 45.0}}, "agreement_between_methods": {"the_level_lies": {"in the gap's upper half": "HSE06, DD-r²SCAN and HISS", "outside the gap": "r²SCAN"}, "the_lower_barrier_on_the_curves_is": {"the electron's": "HSE06, DD-r²SCAN, HISS and r²SCAN"}, "the_electron's_capture_is": {"not inverted": "HSE06, DD-r²SCAN, HISS and r²SCAN"}, "the_hole's_capture_is": {"inverted": "HSE06, DD-r²SCAN, HISS and r²SCAN"}, "range_of_λ_among_the_hybrids_as_percent_of_its_mean": 14}, "atoms_in_HSE06": {"orbital_that_takes_the_carrier": "By Löwdin's projections at x = 0.5 and one k-point, which can make like atoms differ, it has 62% on Ta1 (mostly d), and 4% on the half of the atoms that is furthest from the defect.", "bonds_and_near_distances_that_change_most_Å_from_-2_to_-3": ["O3–Ta1 2.036 → 2.133", "O1–Ta1 1.968 → 2.040", "Hf4–O4 2.228 → 2.160", "O2–Ta1 2.026 → 2.093", "O6–Hf1 2.259 → 2.192", "Hf3–O3 2.078 → 2.019"], "columns": "atom | place at x = 0, in Å from the defect's middle | move to x = 1, in Å | moments at x = 0 and 1, in μB | Bader charges likewise", "nearest_atoms": ["Sn1 | -1.18 0.21 -1.08 | 0.03 -0.01 0.04 | 0.01 0.01 | 1.56 1.54", "Ta1 | 1.18 -0.21 1.08 | 0.07 0.01 0.01 | 0.69 1.26 | 2.66 2.27", "O1 | 0.72 -0.76 -0.75 | -0.05 -0.08 -0.01 | 0.01 0.03 | -1.33 -1.35", "O2 | -0.50 0.92 0.95 | 0.01 0.03 -0.01 | 0.03 0.03 | -1.33 -1.35", "O3 | -0.04 -1.68 1.79 | -0.01 -0.05 0.01 | 0.03 0.05 | -1.35 -1.36", "O4 | 1.77 1.28 2.50 | 0.01 0.06 0.06 | 0.02 0.05 | -1.40 -1.42", "O5 | -0.14 1.93 -1.84 | 0.01 -0.01 -0.01 | 0.00 0.00 | -1.35 -1.36", "O6 | 2.25 -1.21 2.70 | 0.08 -0.04 0.03 | 0.02 0.05 | -1.40 -1.42", "O7 | 2.23 1.38 -0.11 | 0.01 0.02 -0.01 | 0.02 0.03 | -1.41 -1.41", "O8 | 2.88 -1.33 0.11 | 0.05 -0.01 -0.04 | 0.03 0.04 | -1.40 -1.41", "O9 | -2.14 -1.41 -2.72 | 0.00 0.00 0.00 | 0.00 0.00 | -1.39 -1.39", "O10 | -3.05 1.48 0.03 | -0.02 0.01 0.01 | 0.00 0.00 | -1.40 -1.40", "O11 | -2.60 -1.47 0.19 | -0.01 -0.01 0.01 | 0.00 0.00 | -1.38 -1.39", "O12 | -2.58 1.42 -2.90 | -0.01 0.01 -0.01 | 0.00 0.00 | -1.40 -1.40", "Hf1 | 3.37 -2.78 1.51 | -0.02 0.02 -0.01 | 0.01 0.06 | 2.76 2.73", "Hf2 | 1.61 -2.38 -1.54 | -0.01 0.01 0.00 | 0.01 0.04 | 2.75 2.73", "Hf3 | -1.77 -2.79 1.52 | 0.02 0.00 0.01 | 0.01 0.03 | 2.75 2.73", "Hf4 | 0.69 2.83 3.68 | 0.00 0.00 0.01 | 0.01 0.01 | 2.76 2.76"]}, "curves_in_HSE06": {"columns": "x | Q in u½Å | the cell's energy in eV above its own minimum, of Sn_Hf–Ta_Hf(-2) | of Sn_Hf–Ta_Hf(-3). Brackets mark a point that the curve leaves out, as one charge's electrons are changing their state there or before it, and a dash one that wasn't obtained.", "points": ["-2.26 | -3.92 | 2.430 | –", "-1.61 | -2.79 | 1.378 | –", "-1.05 | -1.81 | 0.597 | –", "-0.51 | -0.88 | 0.141 | (0.766)", "0.00 | 0.00 | 0.000 | 0.448", "0.25 | 0.43 | 0.034 | 0.261", "0.50 | 0.87 | 0.136 | 0.119", "0.75 | 1.30 | 0.305 | 0.030", "1.00 | 1.73 | 0.540 | 0.000", "1.54 | 2.67 | 1.273 | 0.145", "2.10 | 3.63 | (2.318) | 0.604", "2.66 | 4.61 | (3.459) | 1.400", "3.26 | 5.65 | – | 2.598"]}, "host_crystal": {"primitive_cell_Å": ["5.1136 0.0000 -0.0068", "0.0000 5.1816 0.0000", "-0.8647 0.0000 5.2237"], "supercell_matrix": [[-1, 2, -1], [1, 2, 1], [2, -1, -1]], "nearest_image_Å": 12.4, "means_over_directions_in_r²SCAN": {"optical_permittivity": 4.55, "static_permittivity": 17.6, "mean_longitudinal_optical_phonon_meV": 83}, "masses_of_one_band_and_valley_in_HSE06": {"electron": {"density_of_states": 1.6, "harmonic_mean": 1.3}, "hole": {"density_of_states": 3.1, "harmonic_mean": 2.7}}}, "notes_on_the_results": {"notes_with_values_in_HSE06_unless_they_name_another_method": ["In the search for starts this pair at -3 lay above its separated parts at every Fermi level, so there it isn't bound, and would last only while they can't move.", "In r²SCAN the level lies outside the gap, so one of the two charges would give up its carrier to a band."]}, "run_times": ["HSE06 relaxation and search for lower electronic states in our DFT code, 3 runs (144 atoms): 42 to 50 s each on one H100.", "HSE06 in our DFT code: both charges' relaxations, the points of both curves, and the searches for lower electronic states (144 atoms): 392 s on one H100.", "HSE06 relaxation of the perfect supercell, and band edges in the primitive cell, in our DFT code (144 atoms): 19 s on one H200.", "HSE06 electron–phonon couplings with the band edges in our DFT code (144 atoms): 216 s on one H100.", "DD-r²SCAN in our DFT code: both charges' relaxations, the points of both curves, and the searches for lower electronic states (144 atoms): 389 s on one H100.", "DD-r²SCAN relaxation of the perfect supercell, and band edges in the primitive cell, in our DFT code (144 atoms): 17 s on one H200.", "HISS in our DFT code: both charges' relaxations, the points of both curves, and the searches for lower electronic states (144 atoms): 475 s on one H100.", "HISS relaxation of the perfect supercell, and band edges in the primitive cell, in our DFT code (144 atoms): 49 s on one H200.", "r²SCAN in our DFT code: both charges' relaxations, the points of both curves, and the searches for lower electronic states (144 atoms): 1,857 s on 32 vCPUs (Intel Xeon 6975P-C).", "r²SCAN relaxation of the perfect supercell, and band edges in the primitive cell, in our DFT code (144 atoms): 20 s on 32 vCPUs (AMD EPYC)."]}